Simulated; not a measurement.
{"formula": "Zr3Pd4Bi4", "space_group": "I-42m", "property": "second-order optical susceptibility", "method": {"name": "r²SCAN perturbation theory to third order, for the electrons at low frequency with the ions held", "program": "The DFT code, with our own scripts for the figures over directions", "known_error": "In our tests on CdTe, ZnGeP₂, GaAs and ZnO, whose gaps in r²SCAN are under 1.5 eV, the largest entries were 1.2, 1.2, 1.35 and 3.2 times those measured with infrared light (ZnO's by Zu et al., arXiv:2304.14532), and a smaller entry was far rougher."}, "notes": ["The response has local fields but no excitons, and keeps r²SCAN's own gap, which is about 0.5 eV on its k-mesh, though a mesh can miss the band edges.", "d is half of χ⁽²⁾, in Voigt's notation with x, y and z along a, b and c. Symmetry, and Kleinman's at low frequency, gives the entries that aren't listed, and all change sign in the inverted crystal.", "A powder's d is Kurtz and Perry's root mean square over orientations, which ignores phase matching. The largest d is a size, without its sign.", "A direction in square brackets is a lattice vector's.", "If spin–orbit coupling, which this response leaves out, makes the real gap narrower than r²SCAN's is without it, the electrons' response is probably larger, and if it closes or inverts the gap these values don't hold.", "The tests that give the known error had no compound of Bi.", "The remaining notes are on the crystal's structure and ground state.", "Without spin–orbit coupling, the gap in r²SCAN of a compound of Pb, Bi or Po can be far wider than the real one, as it is in PbTe and Bi₂Te₃."], "values": {"powder_d_pm_per_V": 373, "largest_d_with_pump_and_harmonic_polarised_alike_pm_per_V": 510, "light_polarised_for_that_d": "along [221]", "d_pm_per_V": {"d14": -441}, "refractive_indices_for_light_polarised": {"across c": 4.579, "along c": 4.498}, "miller_ratio_pm_per_V": 0.049}, "structure": {"cell": {"a": 6.483, "c": 12.716}, "sites": [["Zr", "2a", 0, 0, 0], ["Zr", "4d", 0, 0.5, 0.25], ["Pd", "8i", 0.234, 0.234, 0.1298], ["Bi", "4c", 0, 0.5, 0], ["Bi", "4e", 0, 0, 0.2675]], "relaxed_in": "r²SCAN", "starting_structure": "a calculated one from the Open Quantum Materials Database"}, "ground_state": {"method": "r²SCAN", "program": "dft", "energy_above_hull_meV_per_atom": 0, "magnetic_order": "none"}, "notes_on_the_results": {"notes": ["Miller's ratio is the powder's d over the cube of the mean linear susceptibility. The run bounds its own numerical error at 0.05 pm/V in an entry of d."]}, "run_times": {"this_property": ["r²SCAN DFPT Raman tensors and χ⁽²⁾ with their ground state (11 atoms, 4×4×4 k-mesh, 9×9×9 k-mesh for the density and further k-points of its own for the field's response): 7.0 min on 16 vCPUs (AMD EPYC)."]}}